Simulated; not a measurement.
{"formula": "CuSi2P3", "space_group": "Imm2", "property": "optical response and colour of a metal", "method": {"name": "r²SCAN", "program": "dft", "known_error": "In our tests on 21 metals, its reflectance near 633 nm missed the measured one by 4 percentage points in the median, but by 19 to 28 in copper, TiN and AuAl₂, and in an earlier test by 38 in VN."}, "notes": ["The spectrum is that of independent particles, without local fields or spin–orbit coupling. The free electrons' damping isn't calculated, but taken as 0.1 eV. The transitions between bands are smeared by 0.1 eV, and their lifetimes, which would smooth peaks and dips, are left out.", "A reflectance is a flat surface's at normal incidence, and the colour is that of its mirror reflection in daylight. They and ε are means over polarisations. The film is free-standing and has that mean ε, and the sunlight is AM1.5G. The sphere is far smaller than the wavelength, and a value for a range is a mean over photon energy."], "caution": "Some of these results are doubtful; see the notes after them.", "values": {"unscreened_plasma_energy_of_free_electrons_eV": null, "polarisation_of_plasmon_and_onset": "none, as they are those of the mean ε", "lowest_plasmon_eV": null, "interband_onset_eV": 1.71, "reflectance_percent": {"450 nm": 44, "550 nm": 39, "633 nm": 36, "650 nm": 36}, "permittivity_at_633_nm": {"ε1": 16, "ε2": 1.6}, "interband_ε2": {"0.5 eV": 0.34, "0.75 eV": 0.29, "1 eV": 0.37, "1.25 eV": 0.74, "1.5 eV": 0.97, "2 eV": 1.7, "3 eV": 15, "5 eV": 14}, "colour_CIELAB": {"L*": 69, "a*": -1, "b*": -5, "C*": 5}, "sunlight_absorbed_by_an_opaque_piece_percent": 64, "daylight_through_a_10_nm_film_percent": 44, "width_of_hyperbolic_range_eV": 0.0, "absorption_of_a_small_sphere_in_water_um2_per_um3": {"400 to 700 nm": 2.9, "700 to 1350 nm": 0.45}, "mean_interband_ε2_from_800_to_2500_nm": 0.53}, "structure": {"cell": {"a": 3.682, "b": 11.032, "c": 5.273}, "sites": [["Cu", "2a", 0, 0, 0], ["Si", "4d", 0, 0.3367, 0.0096], ["P", "2b", 0, 0.5, 0.2522], ["P", "4d", 0, 0.1664, 0.2505]], "relaxed_in": "r²SCAN", "starting_structure": "a calculated one from the Alexandria database"}, "ground_state": {"method": "r²SCAN", "program": "dft", "energy_above_hull_meV_per_atom": 5, "magnetic_order": "none"}, "notes_on_the_results": {"notes": ["In this method it is a semimetal, whose few free carriers depend on how the Fermi level is smeared. Their plasma energy comes out about 0.7 eV (1.2 along a, 0.4 along b and 0.4 along c), which is too rough to count as a value, and the plasmon gets none either.", "Up to 8 eV, the mean ε₂ of the transitions between bands has local peaks of 21 at 3.4 eV and 14 at 5.0 eV. It first reaches 1 at 1.71 eV.", "At 633 nm, depending on the polarisation, it reflects 32% along a, 38% along b and 39% along c, a contrast of 7 points.", "The absorption of a small sphere of it in water has no strong, clear peak between 0.5 and 5 eV, but rises to 34 μm² per μm³ by 5 eV. The sphere's plasmon needs ε₁ near −3.5 and a small ε₂.", "From 5.27 eV to 5.98 eV, ε₁ is negative for one polarisation and positive for another, and that is the widest of several such stretches. But to count as hyperbolic it has to be larger in size than ε₂ in both, and no such range is 0.05 eV wide. Within that stretch it comes nearest at 5.74 eV, where ε is −1.5 + 14i along a, 1.2 + 12i along b and 0.57 + 13i along c.", "The remaining notes are on the crystal's structure and ground state.", "The crystal lies 5 meV per atom above another structure of this formula, one from Alexandria in space group Cc.", "The ground state's bands, in r²SCAN, touch or overlap only slightly, and that functional can close a real gap."]}, "run_times": {"this_property": ["r²SCAN single point with independent-particle optics (6 atoms, 540 k-points, 32 empty bands): 11 min on 4 vCPUs (AMD EPYC)."]}}